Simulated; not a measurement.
{"formula": "Cs2LaPuSe4", "space_group": "P2/m", "property": "Bader charges", "method": {"name": "r²SCAN+rVV10, with Bader's analysis of the density", "program": "our DFT code", "known_error": "In our tests on over 100 crystals, our DFT code's and VASP's mean charges of an element differed by 0.01 e in the median, and by about 0.3 e at most, in perchlorates, where our DFT code's match a calculation with all the electrons."}, "notes": ["A Bader charge is not an oxidation state: in a salt it's usually smaller, and in an alloy it also counts how the atoms share the space.", "Our own script averages the atoms' charges, and gives any maximum of the density on a bond between two like atoms of a non-metal or metalloid to those atoms.", "The values leave out spin–orbit coupling.", "The remaining notes are on the crystal's structure and ground state.", "A partly filled 5f shell has several states in r²SCAN, and a calculation can end in one that is up to 0.1 eV per atom above the lowest, with another gap and another ranking of the magnetic orders.", "r²SCAN puts the filled 5f levels of plutonium too high and the empty ones too low, so the real gap may be much wider than r²SCAN's.", "With spin–orbit coupling a gap in r²SCAN+rVV10 is usually too narrow, so it needn't be nearer the real one than the gap without.", "r²SCAN+rVV10 can choose the wrong magnetic order, or give one to a crystal that really has none."], "caution": "The crystal's structure or ground state is in some doubt; see the notes after the results.", "values": {"mean_charges_e": {"Cs": 0.77, "La": 1.85, "Pu": 1.76, "Se": -1.29}, "mean_basin_volumes_Å3": {"Cs": 38.7, "La": 22.4, "Pu": 22.3, "Se": 39.0}}, "structure": {"cell": {"a": 7.591, "b": 4.413, "c": 8.681, "beta": 107.05}, "sites": [["Cs", "1a", 0, 0, 0], ["Cs", "1e", 0.5, 0.5, 0], ["La", "1f", 0, 0.5, 0.5], ["Pu", "1g", 0.5, 0, 0.5], ["Se", "2m", 0.2366, 0, 0.6923], ["Se", "2n", 0.2772, 0.5, 0.3112]], "relaxed_in": "r²SCAN+rVV10", "starting_structure": "a calculated one from the Alexandria database"}, "ground_state": {"method": "r²SCAN+rVV10", "program": "our DFT code", "energy_above_hull_meV_per_atom": 4, "magnetic_order": "ferromagnetic", "kind_of_order_is_decided_in_this_method": false}, "notes_on_the_results": {"notes": ["The remaining notes are on the crystal's structure and ground state.", "The ground state's moments on plutonium are the spins alone, without the orbital moments that spin–orbit coupling brings. The real moments on plutonium, and their order, may be quite different, or they may vanish.", "The magnetic order is undecided, since the lowest states are too close to rank with confidence.", "The gap depends on the order: in r²SCAN+rVV10 and on the same k-points, another state, with opposed spins and no net moment, has a gap that is 0.06 eV wider."]}, "run_times": {"this_property": ["Our DFT code, r²SCAN+rVV10 single point with Bader charges (8 atoms, 144 k-points, spin-polarised): 44 s on 16 vCPUs (AMD EPYC)."]}}